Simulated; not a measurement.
{"formula": "Mg2TaPt3Sb3", "space_group": "Cc", "property": "spin–orbit splittings at the band edges", "method": {"name": "r²SCAN with spin–orbit coupling", "program": "dft", "known_error": "In our tests on 11 semiconductors with no atom heavier than tellurium, r²SCAN's split-off energies were typically 5% under the measured ones (in Carrier and Wei, arXiv:cond-mat/0403409), while its gaps are usually too narrow, and its spin splittings have had only one test against measurement (Sakano et al., arXiv:1205.3005)."}, "notes": ["The bands, and so the gap, were made self-consistent with spin–orbit coupling, with no atom moved.", "The ground state's gap with the coupling is from another run, whose band edges were sought in another way.", "Coordinates of k are in the reciprocal axes of the conventional cell.", "The remaining notes are on the crystal's structure and ground state.", "The ground state's band edges weren't searched for again with spin–orbit coupling, so its gap with that may be too wide. The ground state's two gaps alone don't show whether spin–orbit coupling has inverted the bands."], "caution": "Some of these results are doubtful; see the notes after them.", "structure": {"cell": {"a": 7.7, "b": 13.325, "c": 7.707, "beta": 109.57}, "sites": [["Mg", "4a", 0, 0.0834, 0], ["Mg", "4a", 0.0059, 0.2519, 0.5007], ["Ta", "4a", 0.0054, 0.4174, 0.0018], ["Pt", "4a", 0.3628, 0.416, 0.1215], ["Pt", "4a", 0.3855, 0.2409, 0.6226], ["Pt", "4a", 0.3906, 0.0744, 0.1376], ["Sb", "4a", 0.2429, 0.085, 0.7559], ["Sb", "4a", 0.2567, 0.2462, 0.2503], ["Sb", "4a", 0.2635, 0.4114, 0.7489]], "relaxed_in": "r²SCAN", "starting_structure": "a calculated one from the Open Quantum Materials Database"}, "values": {"r²SCAN_gap_without_the_coupling_eV": 0.23, "r²SCAN_gap_with_the_coupling_eV": 0.12, "valence_top_at": "near k = (0.01, 0.06, 0)", "conduction_bottom_at": "near k = (0, 0.03, 0)", "valence_spin_splitting_meV": 58, "valence_spin_splitting_coefficient_α_eV_Å": 1.1, "conduction_spin_splitting_meV": 18, "conduction_spin_splitting_coefficient_α_eV_Å": 0.64}, "ground_state": {"method": "r²SCAN", "program": "dft", "energy_above_hull_meV_per_atom": 0, "magnetic_order": "none"}, "notes_on_the_results": {"notes": ["In so narrow a gap the coupling may have inverted the bands, which this calculation doesn't check.", "r²SCAN's gap with the coupling, 0.12 eV, is well under HSE06's with spin–orbit coupling, 0.34, which can make the spin splittings many times too large.", "Without the coupling, the valence edge at Γ has three levels within 192 meV. With it, the second pair of levels there lies 145 meV lower than the first, and the third 609 meV lower. The closest fit to one threefold level has a split-off energy of 518 meV. That doesn't count as a value, since the coupling may have carried them past the other edge.", "Without the coupling, the conduction edge isn't a threefold level that lies clear of the other bands, so it gets no split-off energy.", "Spins at the valence edge: the band's two branches lie 58 meV apart. The edge lies 0.030 Å⁻¹ from Γ, where time reversal makes them meet, and 16 meV higher than the band there. Near Γ they part by 2αk, with a linear coefficient α of 1.12 eV Å along [0 1 0], 0.83 roughly along [3 0 −2], and next to nothing at right angles to both. The spins mix Rashba's pattern with Dresselhaus's. Their component along any one axis makes up at most 77% of their squared length, with each direction of k weighted by its splitting squared. But the spin–orbit field that splits the branches keeps less to one axis than the spins do, since they follow it more fully along some axes than along others. The field's share, which is the largest α² over the sum of α² along α's three principal axes, is 64%, and counts as the overall share. Rashba's pattern makes up 79% of the spins' squared length, with the same weights.", "Spins at the conduction edge: the band's two branches lie 18 meV apart. The edge lies 0.015 Å⁻¹ from Γ, where time reversal makes them meet, and 3.7 meV lower than the band there. Near Γ they part by 2αk, with a linear coefficient α of 0.64 eV Å roughly across [3 0 2] and next to nothing along it. The spins mix Rashba's pattern with Dresselhaus's. Their component along any one axis makes up at most 53% of their squared length, with each direction of k weighted by its splitting squared. Rashba's pattern makes up 74% of the spins' squared length, with the same weights.", "The remaining notes are on the crystal's structure and ground state.", "Without spin–orbit coupling, a narrow gap in r²SCAN of a compound of Sb, Te, Hg or Tl can be too wide as well as too narrow."]}, "run_times": {"this_property": ["r²SCAN+SOC single point with band energies (18 atoms, 36 k-points, with a search for the band edges over many further k-points): 1.9 min on 16 vCPUs (AMD EPYC)."]}}